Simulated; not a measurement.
{"formula": "BaB2Se6", "space_group": "Cmce", "property": "point defect", "of": {"defect": "interstitial H"}, "method": {"name": "DD-RSH-CAM supercell at one k-point, with the atoms held where r²SCAN left them after a search in PBEsol, and corrected for its size", "program": "VASP 6.6.1, with our DFT code for the band gap and the permittivities, and pydefect 0.10.1 for the correction", "known_error": "Hydrogen's levels were 0.13 eV from measured ones on average in eight semiconductors."}, "notes": ["VASP then ran DD-RSH-CAM on four of the defect's structures and on the perfect cell, with the atoms held. Those are the states that were stable in r²SCAN or might become so, and the hybrid hasn't tested any other charge. The valence-band top is the perfect cell's highest level, moved by r²SCAN's step from its k-point to the true top, and the gap of 3.2 eV is DD-RSH-CAM's by our DFT code. DD-RSH-CAM's share of exact exchange falls from 100% at short range to 18% at long range, which is the inverse of the crystal's electronic permittivity, and is half way between at 0.4 Å.", "Only its likeliest places were calculated, so a lower one may have been missed. Only the nearest neighbours are listed, so longer bonds may be left out.", "The remaining notes are on the crystal's structure and ground state.", "The gap in r²SCAN is typically 20 to 30% too narrow, by our tests."], "caution": "Some of these results are doubtful; see the notes after them.", "structure": {"cell": {"a": 11.398, "b": 7.715, "c": 10.515}, "sites": [["Ba", "4a", 0, 0, 0], ["B", "8d", 0.3867, 0, 0], ["Se", "8f", 0, 0.0993, 0.3634], ["Se", "16g", 0.208, 0.1853, 0.5921]], "relaxed_in": "r²SCAN", "starting_structure": "a measured one from the Crystallography Open Database"}, "values": {"host_band_gap_eV": 3.21, "stable_charges": [1, -1], "transition_levels": [{"charges": "+1/-1", "above_valence_band_eV": 1.23, "below_conduction_band_eV": 1.98}]}, "ground_state": {"method": "r²SCAN", "program": "our DFT code", "energy_above_hull_meV_per_atom": 4, "magnetic_order": "none"}, "notes_on_the_results": {"notes": ["Charges from +1 to −1 were calculated, in a supercell of 54 atoms whose images lie 10.5 Å apart. There, at one mean-value k-point, away from Γ, VASP relaxed twelve defect structures with PBEsol, and then, with r²SCAN, the best at each charge that the defect held. A relaxation stops, often at its first step in the second functional, once it is predicted to gain under 4 meV more in the first or 8 meV in the second, and that gain is counted. One that runs out of steps may have up to 50 meV left. The size correction (after Kumagai and Oba) uses a static permittivity taken as 10.9 to 18.0 by axis. In our DFT code's perturbation theory with r²SCAN a polar vibration is too near zero in frequency to fix the permittivity, and that vibration is taken as real and very soft.", "As the Fermi level rises through the gap, the defect's charge goes from +1 to −1. (+1/−1) lies 1.23 eV above the valence-band top and 1.98 eV below the conduction-band bottom. It takes more than one electron at once (negative U), and there the charge 0 lies 0.42 eV higher.", "Counting from the valence-band top, the study from r²SCAN's energies, in HSE06's gap of 2.7 eV, has (+1/−1) at 0.80 eV. That puts (+1/−1) 1.91 eV below HSE06's conduction-band bottom.", "At a charge of +1, it has 1 Se at 1.47 Å. At a charge of −1, it has 1 B at 1.18 Å, and one B atom has moved 1.3 Å towards it.", "At a charge of −1 at least one starting structure didn't settle, or rearranged the whole cell, and is left out."]}, "run_times": {"this_property": ["Our DFT code, r²SCAN DFPT permittivity and Born charges with their ground state (18 atoms, 32 k-points, further k-points of its own for the field's response): 66 s on 16 vCPUs (AMD EPYC).", "Our DFT code, RPA@r²SCAN dielectric matrix at one q-point with its ground state (18 atoms, 2 k-points, 1,929 empty bands, 150 eV screening cutoff): 74 s on 16 vCPUs (AMD EPYC).", "Our DFT code, DD-RSH-CAM single point (18 atoms, 24 k-points): 2.3 min on 16 vCPUs (AMD EPYC).", "Our DFT code, DD-RSH-CAM's screened stand-in single point with band energies (18 atoms, 24 k-points, bands at 3 k-points): 4.2 min on 16 vCPUs (AMD EPYC).", "Our DFT code, r²SCAN single point, 2 runs (18 atoms): 11 s (24 k-points) and 25 s (96 k-points) on 4 vCPUs (AMD EPYC).", "Our DFT code, HSE06 single point with band energies (18 atoms, 24 k-points, bands at 3 k-points): 4.5 min on 16 vCPUs (AMD EPYC).", "Our DFT code, r²SCAN single point with band energies (18 atoms, 63 k-points, bands at 4 k-points): 19 s on 4 vCPUs (AMD EPYC).", "Our DFT code, r²SCAN DFPT Γ-point phonons, permittivity and Born charges with their ground state (18 atoms, 32 k-points, further k-points of its own for the field's response): 1.8 min on 16 vCPUs (AMD EPYC).", "Our DFT code, r²SCAN DFPT Γ-point phonons with their ground state (18 atoms, 144 k-points): 2.5 min on 16 vCPUs (AMD EPYC).", "pydefect, finite-size charge corrections, 30 runs: 2 to 3 s each on 4 vCPUs (Intel Xeon), summing to 74 s.", "Its runs, timed or not, include those on the perfect crystal, and the semilocal search for the defect's structures."]}}